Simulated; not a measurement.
{"formula": "CaZrS3", "space_group": "Pnma", "property": "point defect", "of": {"defect": "Zr vacancy"}, "method": {"name": "HSE06 supercell at one k-point, with the atoms held where r²SCAN left them after a search in PBEsol, and corrected for its size", "program": "VASP 6.6.1, with our DFT code for the band gap and the permittivities, and pydefect 0.10.1 for the correction"}, "notes": ["Charges from +4 to −4 were calculated, in a supercell of 60 atoms whose images lie 9.6 Å apart. There, at one mean-value k-point, away from Γ, VASP relaxed 69 defect structures with PBEsol, and then, with r²SCAN, the best at each charge that the defect held. A relaxation stops, often at its first step in the second functional, once it is predicted to gain under 4 meV more in the first or 8 meV in the second, and that gain is counted. One that runs out of steps may have up to 50 meV left. The size correction (after Kumagai and Oba) uses a static permittivity of 45 to 46 by axis.", "At a charge of −2 or above, the vacancy's holes can bond the anions around it in many ways. So further starting structures brought those anions together, or moved one towards the empty site. The most promising new structures, if any, were also relaxed in r²SCAN, and count where it finds them clearly lower. A still lower one isn't ruled out.", "The remaining notes are on the crystal's structure and ground state.", "The gap in r²SCAN is typically 20 to 30% too narrow, by our tests."], "caution": "Some of these results are doubtful; see the notes after them.", "structure": {"cell": {"a": 7.056, "b": 9.623, "c": 6.556}, "sites": [["Ca", "4c", 0.0921, 0.25, 0.4671], ["Zr", "4a", 0, 0, 0], ["S", "4c", 0.4648, 0.25, 0.6253], ["S", "8d", 0.1904, 0.5635, 0.683]], "relaxed_in": "r²SCAN", "starting_structure": "a calculated one from the Materials Project"}, "values": {"host_band_gap_eV": 2.03, "stable_charges": [4, 2, 0, -4], "transition_levels": [{"charges": "+4/+2", "above_valence_band_eV": 0.54, "below_conduction_band_eV": 1.49}, {"charges": "+2/0", "above_valence_band_eV": 0.63, "below_conduction_band_eV": 1.4}, {"charges": "0/-4", "above_valence_band_eV": 1.22, "below_conduction_band_eV": 0.81}]}, "ground_state": {"method": "r²SCAN", "program": "our DFT code", "energy_above_hull_meV_per_atom": 29, "magnetic_order": "none"}, "notes_on_the_results": {"notes": ["VASP then ran HSE06 on ten of the defect's structures and on the perfect cell, with the atoms held. Those are the states that were stable in r²SCAN or might become so, and the hybrid hasn't tested any other charge. The valence-band top is the perfect cell's highest level, moved by r²SCAN's step from its k-point to the true top, and the gap of 2.0 eV is HSE06's by our DFT code.", "As the Fermi level rises through the gap, the defect's charge goes from +4 to +2, then 0, then −4. (+4/+2) lies 0.54 eV above the valence-band top and 1.49 eV below the conduction-band bottom. It takes more than one electron at once (negative U), and there the charge +3 lies 0.40 eV higher. (+2/0) lies 0.63 eV above the valence-band top and 1.40 eV below the conduction-band bottom. It takes more than one electron at once (negative U), and there the charge +1 lies 0.47 eV higher. (0/−4) lies 1.22 eV above the valence-band top and 0.81 eV below the conduction-band bottom. It takes more than one electron at once (negative U), and there the charge −1 lies 0.66 eV higher, −2 lies 0.51 eV higher and −3 lies 0.54 eV higher.", "Counting from the valence-band top, the study from r²SCAN's energies, in the same gap, has (+4/+2) at 0.38 eV; (+2/0) at 0.59 eV; (0/−4) at 1.12 eV.", "At a charge of −4, its 6 nearest S (at first 2.56 Å away) move about 0.1 Å outwards. At a charge of 0, one S atom nearby moves 2.1 Å, and then has 2 S at 2.08 Å. At a charge of +2, one S atom nearby moves 3.1 Å, into the empty site, and then has 3 S at 2.07 to 2.14 Å. At a charge of +4, one S atom nearby moves 2.4 Å, into the empty site, and then has 2 S at 2.07 Å, while one other S atom moves 1.4 Å, and 6 atoms have between them formed 4 S–S bonds of 2.06 to 2.10 Å.", "At a charge of +2 it has in effect become S on Zr's site beside a vacancy of S. No barrier to that change was calculated, so a plain vacancy may persist, with other levels. Only the nearest neighbours are listed, so longer bonds may be left out."], "on_the_method": {"known_error": "This sort of defect wasn't checked systematically, but donors' levels deeper than 0.1 eV were 0.3 eV from measured ones on average, and anion vacancies' 0.5 eV."}}, "run_times": {"this_property": ["Our DFT code, r²SCAN single point (20 atoms, 24 k-points): 12 s on 4 vCPUs (AMD EPYC).", "Our DFT code, HSE06 single point with band energies (20 atoms, 24 k-points, bands at 5 k-points): 3.0 min on 16 vCPUs (AMD EPYC).", "Our DFT code, r²SCAN single point with band energies (20 atoms, 54 k-points, bands at 4 k-points): 20 s on 4 vCPUs (AMD EPYC).", "Our DFT code, r²SCAN DFPT Γ-point phonons, permittivity and Born charges with their ground state (20 atoms, 36 k-points, 210-point k-mesh for the density and further k-points of its own for the field's response): 2.6 min on 16 vCPUs (AMD EPYC).", "pydefect, finite-size charge corrections, 80 runs: 2 to 4 s each on 4 vCPUs, summing to 2.8 min.", "Its runs, timed or not, include those on the perfect crystal, and the semilocal search for the defect's structures."]}}